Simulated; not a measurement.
{"formula": "CuV6O15", "space_group": "P1", "property": "band gap", "method": {"name": "HSE06, without phonons or spin–orbit coupling", "program": "dft", "known_error": "In our tests on seven magnetic oxides of Ti or V, HSE06's gap was 0.9 to 2.2 eV wider than the measured one."}, "notes": ["Those differ slightly, which adds to the error of any difference between the runs, and can by itself fail a check.", "Whether the gap is direct is left open, since the calculated cell is nearly 2 copies of a smaller one, whose bands it folds together.", "HSE06 can hold up moments and open a false gap in a compound that is really a metal, as many with one d electron or a mixed valence are.", "The remaining notes are on the crystal's structure and ground state.", "r²SCAN binds monovalent Cu in oxides too weakly against divalent Cu and the metal, by about 0.1 eV for each Cu atom in our test against measurement. So it makes Cu₂O unstable against CuO and Cu, though the real one is stable.", "r²SCAN+U can choose the wrong magnetic order, or give one to a crystal that really has none.", "A U can give moments to a compound with one d electron that really has none, as it does the metal SrVO₃, and VO₂, whose ions really pair."], "caution": "The crystal's structure or ground state is in some doubt; see the notes after the results.", "structure": {"cell": {"a": 7.199, "b": 7.858, "c": 10.101, "alpha": 106.66, "beta": 90.17, "gamma": 103.11}, "sites": [["Cu", "1a", 0.0036, -0.0113, 0.0072], ["Cu", "1a", 0.4682, 0.1244, 0.7134], ["V", "1a", 0.1053, 0.4148, 0.2491], ["V", "1a", 0.1327, 0.4994, 0.9384], ["V", "1a", 0.2192, 0.8644, 0.2363], ["V", "1a", 0.3355, 0.3198, 0.4763], ["V", "1a", 0.414, 0.6646, 0.7562], ["V", "1a", 0.4407, 0.7455, 0.4403], ["V", "1a", 0.6031, 0.4037, 0.2443], ["V", "1a", 0.6277, 0.5116, 0.9421], ["V", "1a", 0.7201, 0.8578, 0.2346], ["V", "1a", 0.8309, 0.3109, 0.4659], ["V", "1a", 0.9146, 0.6457, 0.7519], ["V", "1a", 0.9428, 0.7552, 0.4477], ["O", "1a", -0.0023, 0.949, 0.5572], ["O", "1a", 0.0622, 0.2145, 0.1386], ["O", "1a", 0.0843, 0.3464, 0.4267], ["O", "1a", 0.095, 0.2857, 0.8849], ["O", "1a", 0.1417, 0.5518, 0.1242], ["O", "1a", 0.1473, 0.5817, 0.7691], ["O", "1a", 0.1725, 0.7008, 0.3913], ["O", "1a", 0.1969, 0.8777, 0.0788], ["O", "1a", 0.2738, 0.0808, 0.3433], ["O", "1a", 0.3441, 0.2766, 0.6238], ["O", "1a", 0.3677, 0.456, 0.3007], ["O", "1a", 0.3976, 0.5835, 0.9271], ["O", "1a", 0.4036, 0.5996, 0.5714], ["O", "1a", 0.4534, 0.8814, 0.8021], ["O", "1a", 0.4578, 0.81, 0.2622], ["O", "1a", 0.4842, 0.9455, 0.5533], ["O", "1a", 0.5465, 0.2088, 0.1373], ["O", "1a", 0.5568, 0.2922, 0.8818], ["O", "1a", 0.5961, 0.3451, 0.4219], ["O", "1a", 0.6402, 0.5534, 0.1257], ["O", "1a", 0.6522, 0.6006, 0.7765], ["O", "1a", 0.6879, 0.709, 0.3958], ["O", "1a", 0.75, 0.8732, 0.0774], ["O", "1a", 0.7735, 0.0784, 0.3439], ["O", "1a", 0.8141, 0.2856, 0.6165], ["O", "1a", 0.8636, 0.4439, 0.2888], ["O", "1a", 0.8917, 0.5533, 0.9169], ["O", "1a", 0.9028, 0.6007, 0.5674], ["O", "1a", 0.9563, 0.8126, 0.2704], ["O", "1a", 0.9769, 0.865, 0.8168]], "relaxed_in": "r²SCAN+U (U = 1 eV on V)", "starting_structure": "a calculated one from the Alexandria database"}, "values": {"band_gap_eV": 0.88, "gap_type": null, "least_direct_gap_eV": null, "sizes_of_the_largest_moments_within_atomic_spheres_μB": {"V": 0.67}}, "ground_state": {"method": "r²SCAN+U", "program": "dft", "energy_above_hull_meV_per_atom": 17, "band_gap_eV": 0.22, "magnetic_order": "ferromagnetic", "kind_of_order_is_decided_in_this_method": false}, "notes_on_the_results": {"notes": ["The remaining notes are on the crystal's structure and ground state.", "The magnetic order is undecided, since the lowest states are too close to rank with confidence."]}, "run_times": {"this_property": ["HSE06 single point with band energies, 2 runs (44 atoms, 18 k-points, spin-polarised): 3.5 min (bands at 7 k-points) and 4.3 min (bands at 8 k-points) on 32 vCPUs (AMD EPYC).", "PBEsol+U single point, 2 runs (44 atoms, 6 k-points, spin-polarised): 26 to 36 s each on 4 vCPUs (AMD EPYC).", "PBEsol+U search for the lowest filling of the orbitals (44 atoms, 6 k-points, spin-polarised, light settings): 2.0 min on 4 vCPUs (AMD EPYC).", "HSE06 single point with band energies (44 atoms, 18 k-points, bands at 8 k-points, spin-polarised): 22 min on 32 vCPUs (AMD EPYC).", "Together these used 16 vCPU-hours."]}}